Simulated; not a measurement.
{"formula": "Cs6HfS4", "space_group": "P6_3mc", "property": "orbital make-up of the electronic states", "method": {"name": "r²SCAN+rVV10, with Löwdin's projections of the states", "program": "our DFT code", "known_error": "In our tests on 61 crystals, our DFT code and VASP agreed within 0.05 eV on a centre and 1 point on a share nine times in ten, but another choice of orbitals often changes a share by 10 to 60% of itself, and typically moves a centre by 0.1 eV, or by 0.3 for an early metal's d and 0.7 for a metal's p."}, "notes": ["Our DFT code projects the states on free atoms' orbitals, made orthogonal by Löwdin's method, and our own script averages over energy, so counts and shares are approximate.", "A shell's centre is the mean energy of the middle 80% of its filled states, over all its element's atoms, and its marks are the means around their 10% and 90% points. Its count includes its share of the bonds, so a formally empty shell has one too.", "Energies are from the Fermi level, and states are counted down to −17 eV. A shell may have gaps between its marks, so its centre is a mean and needn't be a level. Weight in a distant band can pull a mark far out, and the centre too.", "Densities of states are of both spins, and are converged to about 5%, except beside narrow peaks and in dips. Those at the Fermi level are averaged over about 0.1 eV, so beside a steep edge they take in its tail.", "The empty d shell of Cs isn't projected on, though those of Ca, Sr and Ba are. So the other atoms' figures take in part of that weight, and can read up to about a fifth higher than they would beside one of those three.", "These states are calculated without spin–orbit coupling, which would split Cs 5p and Hf 5d."], "caution": "Some of these results are doubtful; see the notes after them.", "values": {"filled_shells": {"Cs 5p": {"electrons_per_atom": 6.0, "centre_eV": -11.35, "lower_mark_eV": -11.8, "upper_mark_eV": -11.0}, "Hf 5d": {"electrons_per_atom": 2.8, "centre_eV": null, "lower_mark_eV": null, "upper_mark_eV": -3.2}, "S 3p": {"electrons_per_atom": 5.0, "centre_eV": -4.49, "lower_mark_eV": -5.3, "upper_mark_eV": -3.8}}, "states_at_the_fermi_level_per_eV_per_atom": null, "mean_states_per_eV_per_atom_in_ranges_from_the_fermi_level": {"−1.5 to 0 eV": 0.12, "−0.3 to 0 eV": 0.3, "0 to 0.3 eV": 0.64, "0 to 1.5 eV": 0.98}, "shares_at_the_fermi_level_percent": {"Hf 5d": 19, "S 3p": 3, "the rest": 78}, "states_at_the_fermi_level_per_eV_per_atom_of_its_element": null}, "structure": {"cell": {"a": 10.855, "c": 8.585}, "sites": [["Cs", "6c", 0.1334, 0.8666, 0], ["Cs", "6c", 0.4618, 0.5382, 0.3136], ["Hf", "2b", "1/3", "2/3", 0.7184], ["S", "2b", "1/3", "2/3", 0.0005], ["S", "6c", 0.2134, 0.7866, 0.6235]], "relaxed_in": "r²SCAN+rVV10", "starting_structure": "a calculated one from the Alexandria database"}, "ground_state": {"method": "r²SCAN+rVV10", "program": "our DFT code", "energy_above_hull_meV_per_atom": null, "magnetic_order": "antiferromagnetic"}, "notes_on_the_results": {"notes": ["Part of Hf 5d lies far down, among the s bands, which pull its lower mark down to −12.6 eV, and can pull its centre too, which comes out at −5.40 eV, so neither is given as a value.", "No value is given for the states at the Fermi level, since the states vary too steeply with energy there for an average to describe them.", "Within 1.5 eV of the Fermi level the density of states, per eV and atom and averaged over about 0.1 eV, is highest (1.29) at +0.85 eV. Unaveraged, it is under 0.002, as in a gap or a very light band, from about −3.59 to −0.99 eV.", "The rest of the states lies in shells that aren't named, such as most elements' outer s, or in no orbital, as between the atoms. At the Fermi level it is so large that the named shells are a poor description. Most metals' empty p shells aren't projected on, so their neighbours' counts and shares take in part of that weight.", "The remaining notes are on the crystal's structure and ground state.", "The spin density's absolute value adds up to 1.32 μB per formula unit, and the moments within atomic spheres, without their signs, to 0.22. Before it's relaxed, this state lies 6.9 meV per atom below the one without spin. Another pattern of the spins is too close in energy to rank, so the pattern is in doubt, and with it the bands near the Fermi level. DFT often gives a metal weak moments that the real one lacks, so this one's may not be real.", "The lowest ferromagnetic state lies 1.2 meV per atom above this one, with the full k-points and before either is relaxed.", "In its magnetic order, a distortion shifts atoms by up to 0.01 Å, which is averaged out in the structure that is given.", "The energy above the hull has no value, since the competing phases weren't searched for spins that no one atom holds, which could lower them too. The crystal's state without spin lies at least 60 meV per atom above the hull, by our list of measured and predicted phases in the same method, and perhaps much more."]}, "run_times": {"this_property": ["Our DFT code, r²SCAN+rVV10 single point with density of states (44 atoms, 48 k-points, 196-point k-mesh for the density of states, spin-polarised): 21 min on 32 vCPUs (Intel Xeon).", "Our DFT code, r²SCAN+rVV10 single point with density of states (44 atoms, 48 k-points, 196-point k-mesh for the density of states, spin-polarised): 23 min on 16 vCPUs (Intel Xeon).", "Together these used 17 vCPU-hours."]}}